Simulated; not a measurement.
{"formula": "MoCrP", "space_group": "P-62m", "property": "relaxed structure and formation energy", "method": {"name": "r²SCAN", "program": "dft", "known_error": "On magnetic metals in our tests, it missed measured formation enthalpies by 0.08 eV per atom and volumes by 2% on average. Its competing phases and elements may have used any of our builds. Put on one zero, their energies agreed within 0.13 meV per atom in nine of ten, but about one magnetic run in fifty ended in another state."}, "notes": ["A learned potential took the relaxation's first steps, and DFT finished it. No distortion of lower symmetry was looked for, except any that an order of spins or orbitals brings, so the crystal may be unstable against one.", "The hull is built from a list of measured and predicted phases of these elements, in the same method. Most of those were relaxed by a learned potential and then loosely by DFT, which in a few left the potential's cell as it was.", "In our tests the cohesive energies of 22 transition metals missed by 0.4 eV per atom on average, and a compound carries its elements' errors in proportion.", "The states at the Fermi level are averaged over about 0.1 eV.", "A label such as P1 counts that element's sites, in the structure's order.", "The formation energy is relative to bcc Mo, antiferromagnetic bcc Cr and black P (measured enthalpies usually start from red P or else from white P, which lies higher).", "Our list of phases has no other structure of this formula, so none was compared.", "r²SCAN puts the magnetic metals Cr, Fe and Co too low in energy beside many of their compounds, so one that has been made can seem unstable, most of all where that element is among its competing phases. In our tests, the formation energies of CoSb, Co₂P, Zr₂Co, HfCo₂, FeGe, FeSi and Cr₃Si lay about 0.1 to 0.2 eV per atom above measured ones, but those of Pt's alloys with Cr or Fe (CrPt₃, FePt, FePt₃ and Fe₃Pt) lay about as far below.", "A non-collinear magnetic order, of which none was calculated, may be lower.", "r²SCAN can give a metal moments that are too large, or that the real one lacks, and can choose the wrong order."], "caution": "Some of these results are doubtful; see the notes after them.", "structure": {"cell": {"a": 6.153, "c": 3.564}, "sites": [["Mo", "3f", 0.4088, 0, 0], ["Cr", "3g", 0.7534, 0, 0.5], ["P", "1a", 0, 0, 0], ["P", "2d", "1/3", "2/3", 0.5]], "relaxed_in": "r²SCAN", "before_relaxation": {"source": "a calculated one from the Alexandria database", "space_group": "P-62m", "cell": {"a": 5.97, "c": 3.774}, "sites": [["Mo", "3f", 0.4184, 0, 0], ["Cr", "3g", 0.7583, 0, 0.5], ["P", "1a", 0, 0, 0], ["P", "2d", "1/3", "2/3", 0.5]]}}, "values": {"formation_energy_eV_per_atom": -0.388, "energy_above_hull_meV_per_atom": 85, "cohesive_energy_eV_per_atom": 4.56, "band_gap_eV": 0.0, "states_at_fermi_level_per_eV_per_atom": 0.66, "unenhanced_sommerfeld_coefficient_mJ_per_K2_per_mol_of_atoms": 1.56, "density_g_per_cm3": 7.63, "volume_Å3_per_atom": 12.98, "magnetic_order": "antiferromagnetic", "kind_of_order_is_decided_in_this_method": false, "net_moment_μB_per_formula_unit": 0.0, "dimensions_of_bonding": 3, "is_polar": false, "nearest_neighbours_Å": {"Cr–P": 2.34, "Mo–P": 2.52}, "neighbours": {"Mo": "5 P (1 at 2.52 and 4 at 2.58 Å), 6 Cr (2 at 2.77 and 4 at 2.83 Å) and 4 Mo at 3.23 Å", "Cr": "4 P (2 at 2.34 and 2 at 2.36 Å), 2 Cr at 2.63 Å and 6 Mo (2 at 2.77 and 4 at 2.83 Å) [CrP₄ tetrahedron, angles 97 to 115°]", "P1": "6 Cr at 2.34 Å and 3 Mo at 2.52 Å [PCr₆Mo₃ tricapped trigonal prism]", "P2": "3 Cr at 2.36 Å and 6 Mo at 2.58 Å [PCr₃Mo₆ tricapped trigonal prism]"}, "lowest_mixture_of_other_formulas": [{"formula": "MoP", "space_group": "P-6m2", "share_of_atoms": 0.667, "formation_energy_eV_per_atom": -0.709, "structure_is_from": "the Materials Project"}, {"formula": "Cr", "share_of_atoms": 0.333}], "energy_above_that_mixture_meV_per_atom": 85}, "notes_on_the_results": {"notes": ["Through its 5 P, Mo shares edges with 6 Mo and 6 Cr, and corners with 10 Mo (Mo–P–Mo 120 to 138°) and 6 Cr. Through its 4 P, Cr shares edges with 6 Mo and 2 Cr, and corners with 6 Mo and 10 Cr (Cr–P–Cr 99 to 142°).", "The magnetic order is undecided, since the lowest states are too close to rank with confidence.", "In its magnetic order, a distortion shifts atoms by up to 0.06 Å, which is averaged out in the structure that is given."]}, "run_times": {"relaxation_and_ground_state": ["The learned potential PET-OMat, first guess at the structure, which DFT may not use (9 atoms): 11 s on 4 vCPUs (AMD EPYC).", "r²SCAN single point, 16 runs (9 atoms): from 10 s (96 k-points, spin-polarised) to 42 s (576 k-points, spin-polarised, light settings) on 4 vCPUs (AMD EPYC), summing to 6.6 min.", "r²SCAN single point, 25 runs (spin-polarised): from 11 s (9 atoms, 490 k-points, light settings) to 56 s (18 atoms, 650 k-points) on 16 vCPUs (AMD EPYC), summing to 9.7 min.", "r²SCAN relaxation, 8 runs (spin-polarised): from 15 s (9 atoms, 490 k-points, 6 steps) to 62 s (18 atoms, 160 k-points, 8 steps) on 16 vCPUs, summing to 4.3 min.", "r²SCAN single point with band energies (18 atoms, 650 k-points, bands at 195 k-points, spin-polarised): 91 s on 16 vCPUs (AMD EPYC).", "Together these used 4.6 vCPU-hours."]}}